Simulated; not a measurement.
{"formula": "CaPdVO5", "space_group": "P-1", "property": "effective masses", "method": {"name": "r²SCAN without spin–orbit coupling or phonons, as the bare bands' conductivity masses, averaged over each edge's carriers at 300 K", "program": "The DFT code and BoltzTraP2 26.3.1", "known_error": "We have no test on magnets or on bands as narrow as its holes', whose masses depend strongly on the functional, and whose real carriers often hop as small polarons."}, "notes": ["A carrier's mass is the harmonic mean over directions.", "The distance to the next band is the least at one k-point, among the states within 0.1 eV of the edge.", "The moments are held in their order, which a real crystal may have lost at 300 K. Another order, even of nearly the same energy, can halve or double a heavy mass.", "Values are capped at 50 mₑ. A heavier mass is only rough, and the interpolation's noise can make it far too light.", "The remaining notes are on the crystal's structure and ground state.", "r²SCAN can choose the wrong magnetic order, or give one to a crystal that really has none."], "caution": "Some of these results are doubtful; see the notes after them.", "structure": {"cell": {"a": 5.681, "b": 6.022, "c": 6.915, "alpha": 107.04, "beta": 97.72, "gamma": 111.11}, "sites": [["Ca", "2i", 0.3541, 0.6986, 0.2341], ["Pd", "1a", 0, 0, 0], ["Pd", "1b", 0, 0, 0.5], ["V", "2i", 0.3284, 0.6583, 0.7459], ["O", "2i", 0.0694, 0.6502, 0.852], ["O", "2i", 0.085, 0.9125, 0.2418], ["O", "2i", 0.2862, 0.3588, 0.5925], ["O", "2i", 0.3704, 0.8475, 0.606], ["O", "2i", 0.3992, 0.2428, 0.0451]], "relaxed_in": "r²SCAN", "starting_structure": "a calculated one from the Alexandria database"}, "values": {"electron_mass_mₑ": 0.61, "electron_masses_by_direction_mₑ": {"along c": 0.21, "at 18° from b": 22, "at 7° from the normal to the bc plane": "over 50"}, "electron_density_of_states_mass_mₑ": 4.0, "effective_density_of_conduction_states_at_300_K_per_cm3": 2e+20, "distance_to_the_next_conduction_band_of_its_spin_eV": 0.47, "hole_mass_mₑ": 4.7, "hole_masses_by_direction_mₑ": {"at 18° from [01−1]": 3.3, "at 23° from [011]": 3.9, "at 12° from the normal to the bc plane": 14}, "hole_density_of_states_mass_mₑ": 6.9, "effective_density_of_valence_states_at_300_K_per_cm3": 4.5e+20, "distance_to_the_next_valence_band_of_its_spin_eV": 0.02}, "ground_state": {"method": "r²SCAN", "program": "dft", "energy_above_hull_meV_per_atom": 82, "magnetic_order": "antiferromagnetic", "kind_of_order_is_decided_in_this_method": false}, "notes_on_the_results": {"notes": ["Electrons: 0.21 mₑ along c, 22.4 at 18° from b and 120 at 7° from the normal to the bc plane, with a harmonic mean of 0.61. Their density-of-states mass, with all bands and valleys, is 4.03 mₑ. At the edge's own wavevector, the next band of its spin lies 0.63 eV higher. Among the states within 0.1 eV of the edge, that vertical distance falls to about 0.47 eV.", "HSE06 puts a band edge in another valley, so the masses may differ from these.", "The gap of these bands, 0.23 eV, is well under HSE06's, 1.08, but HSE06 can overstate the gaps of such compounds, so either may be the nearer.", "The real crystal may be a metal, without these band edges.", "The magnetic cell is twice as large as the crystal's primitive cell. That folds the bands, so the next band can be the same one, brought from another wavevector.", "The remaining notes are on the crystal's structure and ground state.", "The crystal's relaxation began in space group C2/c with 16 atoms in the primitive cell, and didn't keep that symmetry.", "Against the structure on which the magnetic orders were first compared, the lowest one's relaxation strains the crystal by up to 6.0% and shifts atoms by up to 0.31 Å.", "Without a U, the gap in r²SCAN of a compound with moments on an open d shell can be several times too narrow."]}, "run_times": {"this_property": ["r²SCAN single point with band energies, 6 runs (32 atoms, 256 k-points, spin-polarised): from 66 s (bands at 1 k-point) to 3.3 min (bands at 320 k-points) on 16 vCPUs (AMD EPYC), summing to 15 min.", "BoltzTraP2, band interpolation and Boltzmann transport (32 atoms, 12 bands, 593 irreducible k-points): 10 s on 4 vCPUs (AMD EPYC).", "Together these used 4.1 vCPU-hours."]}}